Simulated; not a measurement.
{"formula": "Nb2Fe3Pt", "space_group": "P6_3/mmc", "property": "Bader charges", "method": {"name": "r²SCAN, with Bader's analysis of the density", "program": "our DFT code", "known_error": "In our tests on over 100 crystals, our DFT code's and VASP's mean charges of an element differed by 0.01 e in the median, and by about 0.3 e at most, in perchlorates, where our DFT code's match a calculation with all the electrons."}, "notes": ["A Bader charge is not an oxidation state: in a salt it's usually smaller, and in an alloy it also counts how the atoms share the space.", "Our own script averages the atoms' charges, and gives any maximum of the density on a bond between two like atoms of a non-metal or metalloid to those atoms.", "Electrons between the atoms, as in an electride, count as an atom's unless the density has a maximum there.", "The values leave out spin–orbit coupling.", "The remaining notes are on the crystal's structure and ground state.", "r²SCAN puts the magnetic metals Cr, Fe and Co too low in energy beside many of their compounds, so one that has been made can seem unstable, most of all where that element is among its competing phases.", "r²SCAN can give a metal moments that are too large, or that the real one lacks, and can choose the wrong order."], "structure": {"cell": {"a": 4.934, "c": 8.23}, "sites": [["Nb", "4f", "1/3", "2/3", 0.0569], ["Fe", "6h", 0.8258, 0.6516, 0.25], ["Pt", "2a", 0, 0, 0]], "relaxed_in": "r²SCAN", "starting_structure": "a calculated one from the Alexandria database"}, "values": {"mean_charges_e": {"Nb": 0.97, "Fe": -0.09, "Pt": -1.68}, "mean_basin_volumes_Å3": {"Nb": 14.9, "Fe": 12.4, "Pt": 19.9}}, "ground_state": {"method": "r²SCAN", "program": "our DFT code", "energy_above_hull_meV_per_atom": 74, "magnetic_order": "antiferromagnetic"}, "run_times": {"this_property": ["Our DFT code, r²SCAN single point with Bader charges (12 atoms, 600 k-points, spin-polarised): 44 s on 16 vCPUs (AMD EPYC)."]}}